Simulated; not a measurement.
{"formula": "CaB4O7", "space_group": "Pmn2_1", "property": "second-order optical susceptibility", "method": {"name": "r²SCAN perturbation theory to third order, for the electrons at low frequency with the ions held", "program": "The DFT code, with our own scripts for the figures over directions", "known_error": "In our tests on 17 crystals with gaps over 1.5 eV in r²SCAN, a main entry was typically 15% from the one measured with infrared light and at worst 3 times it, in NaNO₂, and small entries were far rougher."}, "notes": ["The response has local fields but no excitons, and keeps r²SCAN's own gap, which is about 7.1 eV on its k-mesh, though a mesh can miss the band edges.", "d is half of χ⁽²⁾, in Voigt's notation with x, y and z along a, b and c. Symmetry, and Kleinman's at low frequency, gives the entries that aren't listed, and all change sign in the inverted crystal.", "A powder's d is Kurtz and Perry's root mean square over orientations, which ignores phase matching. The largest d is a size, without its sign.", "Miller's ratio is the powder's d over the cube of the mean linear susceptibility.", "The remaining notes are on the crystal's structure and ground state.", "A real form can lie above another if it is made at high pressure or temperature. DFT can also misrank two forms, as r²SCAN puts rutile above anatase, and hcp Co above bcc.", "The gap in r²SCAN is typically 20 to 30% too narrow, by our tests."], "caution": "The crystal's structure or ground state is in some doubt; see the notes after the results.", "values": {"powder_d_pm_per_V": 0.85, "largest_d_with_pump_and_harmonic_polarised_alike_pm_per_V": 1.43, "light_polarised_for_that_d": "along c", "d_pm_per_V": {"d33": -1.43, "d31": 0.93, "d32": 0.68}, "refractive_indices_for_light_polarised": {"along a": 1.736, "along b": 1.739, "along c": 1.742}, "miller_ratio_pm_per_V": 0.102}, "structure": {"cell": {"a": 10.583, "b": 4.367, "c": 4.192}, "sites": [["Ca", "2a", 0, 0.1955, 0], ["B", "4b", 0.1206, 0.6731, 0.4933], ["B", "4b", 0.2493, 0.8218, 0.0164], ["O", "2a", 0, 0.7831, 0.6033], ["O", "4b", 0.1336, 0.7229, 0.1529], ["O", "4b", 0.1378, 0.3522, 0.5704], ["O", "4b", 0.2251, 0.8629, 0.6571]], "relaxed_in": "r²SCAN", "starting_structure": "a calculated one from the Materials Project"}, "ground_state": {"method": "r²SCAN", "program": "dft", "energy_above_hull_meV_per_atom": 6, "magnetic_order": "none"}, "notes_on_the_results": {"notes": ["The remaining notes are on the crystal's structure and ground state.", "The crystal lies 6 meV per atom above another structure of this formula, one from the Materials Project in space group P2_1/c."]}, "run_times": {"this_property": ["r²SCAN DFPT Raman tensors and χ⁽²⁾ with their ground state (24 atoms, 32 k-points, further k-points of its own for the field's response): 35 s on 16 vCPUs (AMD EPYC)."]}}